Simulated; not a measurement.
{"formula": "TiS", "space_group": "P6_3/mmc", "property": "surface energy and work function", "of": {"face": "(1 0 -1 1)", "terminations": ["S, with Ti at 0.22 Å beneath it as cut", "Ti, with S at 1.08 Å beneath it as cut"]}, "method": {"name": "r²SCAN on a slab", "program": "dft", "known_error": "In our r²SCAN tests, work functions were 0.2 eV too low on average and up to 0.7 (37 faces of 16 crystals), and five elements' mean surface energies within 21% of measurement; compounds' are untested."}, "notes": ["The surface stress is rough: in our test on one face of a metal, it went from 0.8 to 1.9 N/m with the mesh and the thickness.", "The slab's two sides differ, so its energy and stress are their means, and any pair of numbers is in the order of the terminations.", "The slab is bare and stoichiometric. A learned potential (PET-OMat) chose its cut and starting positions, from which r²SCAN relaxed it, with its middle held. A reconstruction may have been missed, and no other thickness was tried.", "The remaining notes are on the crystal's structure and ground state.", "A real form can lie above another if it is made at high pressure or temperature. DFT can also misrank two forms, as r²SCAN puts rutile above anatase, and hcp Co above bcc."], "structure": {"cell": {"a": 3.266, "c": 6.418}, "sites": [["Ti", "2a", 0, 0, 0], ["S", "2c", "1/3", "2/3", 0.25]], "relaxed_in": "r²SCAN", "starting_structure": "a measured one from the Crystallography Open Database", "slab": {"atoms": 24, "thickness_A": 15.5, "surface_cell": {"a": 3.27, "b": 7.2, "gamma": 76.9}}}, "values": {"mean_surface_energy_J_per_m2": 1.37, "work_function_eV": [4.32, 3.2], "mean_tensile_surface_stress_averaged_over_directions_N_per_m": 0.3, "outer_atoms_move_out_from_slab_middle_A": [{"S": 0.06}, {"Ti": -0.26}]}, "ground_state": {"method": "r²SCAN", "program": "dft", "energy_above_hull_meV_per_atom": 65, "magnetic_order": "none"}, "notes_on_the_results": {"notes": ["The cut breaks 21.8 Ti–S (2.48 Å) and 21.8 Ti–Ti (3.21 to 3.27 Å) bonds per nm², for the two new faces together.", "Another cut of this face gives 1.3 J/m².", "The remaining notes are on the crystal's structure and ground state.", "The crystal lies 65 meV per atom above another structure of this formula, one from the Materials Project in space group P-6m2."]}, "run_times": {"this_property": ["The learned potential PET-OMat, first guess at the structure, which DFT may not use (4 atoms): 10 s on 4 vCPUs (AMD EPYC).", "The learned potential PET-OMat, screening and relaxations of candidate slabs, 3 runs (at most 112 atoms): from 20 s (1 face) to 1.8 min (13 faces) on 16 vCPUs (AMD EPYC), summing to 2.7 min.", "r²SCAN relaxation in a fixed cell, 4 runs (cell with vacuum): from 23 s (24 atoms, 72 k-points, 5 steps) to 74 s (24 atoms, 60 k-points, 6 steps) on 16 vCPUs (AMD EPYC), summing to 3.0 min.", "r²SCAN single point, 6 runs: from 12 s (8 atoms, 1,870 k-points) to 89 s (24 atoms, 136 k-points, cell with vacuum) on 16 vCPUs (AMD EPYC), summing to 4.2 min.", "r²SCAN single point, 2 runs (4 atoms): 30 s (3,519 k-points) and 48 s (3,536 k-points) on 4 vCPUs (AMD EPYC).", "Together these used 2.8 vCPU-hours.", "These runs were for 4 cuts of its faces together."]}}